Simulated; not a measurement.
{"formula": "CdV2(P2O7)2", "space_group": "P-1", "property": "magnetic ordering temperature, exchange couplings and magnons", "method": {"name": "r²SCAN+U (U = 1 eV on V) fit to collinear orders' energies, with a classical Monte Carlo", "program": "The DFT code and UppASD 6.0.2", "known_error": "On oxides and fluorides with a U it was mostly too low, and came within a quarter of the measured ordering temperature for 7 of 9 in our first test but only 1 of 11 in a second, where it gave 0.1 to 2 times the measured one, and it was far too high for a ferromagnetic iodide."}, "notes": ["These values belong to the calculated collinear order, which may well not be the real one, and another order would have others.", "The couplings are from the energies of collinear orders, with the relaxed crystal held. 26 runs were made, in cells of up to 42 atoms. The k-meshes have 20 to 48 points.", "The Curie–Weiss temperature is much rougher than an ordering temperature, and can have the wrong sign where couplings compete.", "A coupling's neighbours are the number of such pairs that an atom of its first site has, on average.", "With the same couplings, quantum spins S would have mean-field and Curie–Weiss temperatures (S + 1)/S times as large as these classical ones.", "With a U the couplings and magnons may still be too strong. Classical spins order too low, which can hide that in the temperature.", "An element's sites are numbered as they come in the structure.", "The remaining notes are on the crystal's structure and ground state.", "In our tests on oxides, the gap in r²SCAN with a U missed measured ones by 0.5 eV on average, and was about as often too wide as too narrow.", "r²SCAN+U can choose the wrong magnetic order, or give one to a crystal that really has none."], "caution": "The crystal's structure or ground state is in some doubt; see the notes after the results.", "values": {"curie_temperature_K": 3.1, "mean_field_temperature_K": 5.6, "curie_weiss_temperature_K": 5.6, "model_keeps_the_order": true, "magnon_bandwidth_meV": 3.0, "spin_wave_stiffness_meV_Å2": 3.7, "exchange_stiffness_pJ_per_m": 0.02, "mean_spins_with_what_they_induce_μB": {"V1": 2.0, "V2": 2.0}, "chief_couplings": [{"pair": "V1–V1", "distance_Å": 4.79, "neighbours": 2, "J_meV": 0.14}, {"pair": "V1–V1", "distance_Å": 7.0, "neighbours": 2, "J_meV": 0.01}, {"pair": "V1–V1", "distance_Å": 7.24, "neighbours": 2, "J_meV": -0.01}, {"pair": "V2–V2", "distance_Å": 4.79, "neighbours": 2, "J_meV": 0.2}, {"pair": "V2–V2", "distance_Å": 7.0, "neighbours": 2, "J_meV": 0.0}, {"pair": "V2–V2", "distance_Å": 7.24, "neighbours": 2, "J_meV": -0.06}, {"pair": "V2–V2", "distance_Å": 7.79, "neighbours": 2, "J_meV": 0.0}, {"pair": "V1–V2", "distance_Å": 5.29, "neighbours": 2, "J_meV": 0.04}, {"pair": "V1–V2", "distance_Å": 5.35, "neighbours": 2, "J_meV": 0.54}, {"pair": "V1–V2", "distance_Å": 6.08, "neighbours": 2, "J_meV": -0.08}, {"pair": "V1–V2", "distance_Å": 6.26, "neighbours": 2, "J_meV": 0.09}]}, "structure": {"cell": {"a": 4.794, "b": 7.005, "c": 7.794, "alpha": 89.22, "beta": 87.81, "gamma": 73.06}, "sites": [["Cd", "1a", 0, 0, 0], ["V", "1b", 0, 0, 0.5], ["V", "1e", 0.5, 0.5, 0], ["P", "2i", 0.0323, 0.3847, 0.248], ["P", "2i", 0.3864, 0.2088, 0.7211], ["O", "2i", 0.076, 0.2224, 0.3786], ["O", "2i", 0.105, 0.6681, 0.9149], ["O", "2i", 0.1805, 0.0764, 0.7321], ["O", "2i", 0.1991, 0.4284, 0.6691], ["O", "2i", 0.3093, 0.4405, 0.2082], ["O", "2i", 0.3876, 0.8437, 0.4215], ["O", "2i", 0.492, 0.7768, 0.1011]], "relaxed_in": "r²SCAN+U (U = 1 eV on V)", "starting_structure": "a measured one from the Crystallography Open Database"}, "ground_state": {"method": "r²SCAN+U", "program": "dft", "energy_above_hull_meV_per_atom": 0, "magnetic_order": "ferromagnetic", "kind_of_order_is_decided_in_this_method": false}, "notes_on_the_results": {"notes": ["They are fitted to E = −Σ J e·e over pairs of unit vectors, so a positive J favours parallel spins. There are 14 couplings, out to 9.0 Å, which take in those of longer bonds. Of the couplings, 3 are too small to tell from none, and taken as none. The fit has no separate term for 2 bonds within that reach. The fit misses the energies by 0.00 meV per spin, where those energies span 1.5 meV per spin.", "All of one atom's couplings add up to: V1 +1.44, V2 +1.43 meV.", "In the model this order is stable against every small turn, so no spiral, canting or other order lies lower.", "The magnons are from linear spin-wave theory without anisotropy. Their stiffness is the geometric mean of three principal values that run from 1.1 to 15 meV Å².", "The remaining notes are on the crystal's structure and ground state.", "The magnetic order is undecided, since the lowest states are too close to rank with confidence.", "The gap depends on the order: in r²SCAN+U and on the same k-points, another state, with opposed spins and no net moment, has a gap that is 0.17 eV wider."]}, "run_times": {"this_property": ["r²SCAN+U single point, 26 runs (spin-polarised): from 11 s (21 atoms, 48 k-points) to 62 s (42 atoms, 36 k-points) on 16 vCPUs (AMD EPYC), summing to 11 min.", "UppASD, classical Heisenberg Monte Carlo temperature scan with the model's ground state and spin waves (2 spins and 15 couplings per cell, supercells of some thousands of spins): 17 s on 16 vCPUs (Intel Xeon).", "Together these used 3.0 vCPU-hours."]}}